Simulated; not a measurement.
{"formula": "Nb2VSn", "space_group": "P4_2/mmc", "property": "magnetic moments under pressure", "method": {"name": "r²SCAN, from cells of slightly less and more volume with the shape and atoms relaxed, at 0 K", "program": "dft", "known_error": "In our tests of r²SCAN on three strongly magnetic metals, the net moment's fall with pressure was within 12% of the measured one in two of them, but three times too small in YFe₂, and in 29 crystals whose d ln m/d ln V was 1 or more, another meta-GGA found no magnetic order in half, and typically differed by a factor of two in the rest."}, "notes": ["The values leave out spin–orbit coupling.", "The remaining notes are on the crystal's structure and ground state.", "r²SCAN can give a metal moments that are too large, or that the real one lacks, and can choose the wrong order."], "caution": "Some of these results are doubtful; see the notes after them.", "structure": {"cell": {"a": 5.23, "c": 5.22}, "sites": [["Nb", "4j", 0.2475, 0, 0], ["V", "2f", 0.5, 0.5, 0.25], ["Sn", "2c", 0, 0.5, 0]], "relaxed_in": "r²SCAN", "starting_structure": "a calculated one from the Open Quantum Materials Database"}, "values": {"log_moment_slope_with_log_volume": 2.3, "hydrostatic_bulk_modulus_GPa": 151}, "ground_state": {"method": "r²SCAN", "program": "dft", "energy_above_hull_meV_per_atom": 44, "magnetic_order": "antiferromagnetic"}, "notes_on_the_results": {"notes": ["With 2% less and more volume (steps of 0.02 in ln V), and the shape and atoms relaxed, in the same magnetic order, the pressure changes by +3.14 and −2.89 GPa, which is a bulk modulus of 151 GPa. Each 1% of volume changes a by 0.34% and c by 0.31%.", "The integral of the spin density's size, which is 0.53 μB per atom, changes by −4.73% when squeezed and by +4.48% when stretched, so d ln m/d ln V is 2.30.", "Its elastic constants didn't settle whether the structure is mechanically stable, and these results are for it with its symmetry kept."]}, "run_times": {"this_property": ["r²SCAN relaxation in a fixed cell, 5 runs (16 atoms, 300 k-points, spin-polarised): from 48 s (1 step) to 1.7 min (3 steps) on 16 vCPUs (Intel Xeon), summing to 6.2 min."]}}